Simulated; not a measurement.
{"formula": "Cs3NbSe4", "space_group": "Pnma", "property": "orbital make-up of the electronic states", "method": {"name": "r²SCAN+rVV10, with Löwdin's projections of the states", "program": "our DFT code", "known_error": "In our tests on 61 crystals, our DFT code and VASP agreed within 0.05 eV on a centre and 1 point on a share nine times in ten, but another choice of orbitals often changes a share by 10 to 60% of itself, and typically moves a centre by 0.1 eV, or by 0.3 for an early metal's d and 0.7 for a metal's p."}, "notes": ["Our DFT code projects the states on free atoms' orbitals, made orthogonal by Löwdin's method, and our own script averages over energy, so counts and shares are approximate.", "A shell's centre is the mean energy of the middle 80% of its filled states, over all its element's atoms, and its marks are the means around their 10% and 90% points. Its count includes its share of the bonds, so a formally empty shell has one too.", "Energies are from the valence-band top, and states are counted down to −17 eV. A shell may have gaps between its marks, so its centre is a mean and needn't be a level. Weight in a distant band can pull a mark far out, and the centre too.", "The shares of the highest filled and the lowest empty state are means over any states that are degenerate with them. Those within 0.3 eV can differ, since a flatter band nearby can outweigh that state.", "The rest of the states lies in shells that aren't named, such as most elements' outer s, or in no orbital, as between the atoms. Most metals' empty p shells aren't projected on, so their neighbours' counts and shares take in part of that weight.", "The empty d shell of Cs isn't projected on, so the other atoms' shares take in part of that weight.", "These states are calculated without spin–orbit coupling, which would split Cs 5p and Se 4p.", "The remaining notes are on the crystal's structure and ground state.", "The gap in r²SCAN+rVV10 is typically 20 to 30% too narrow, by our tests."], "caution": "The crystal's structure or ground state is in some doubt; see the notes after the results.", "structure": {"cell": {"a": 10.241, "b": 11.822, "c": 10.249}, "sites": [["Cs", "4c", 0.1449, 0.25, 0.093], ["Cs", "8d", 0.0462, 0.5398, 0.2935], ["Nb", "4c", 0.2205, 0.25, 0.5203], ["Se", "4c", 0.0029, 0.25, 0.4303], ["Se", "4c", 0.2058, 0.25, 0.7536], ["Se", "8d", 0.1672, 0.5817, 0.9532]], "relaxed_in": "r²SCAN+rVV10", "starting_structure": "a measured one from the Crystallography Open Database"}, "values": {"filled_shells": {"Cs 5p": {"electrons_per_atom": 6.0, "centre_eV": -7.67, "lower_mark_eV": -8.1, "upper_mark_eV": -7.4}, "Nb 4d": {"electrons_per_atom": 3.9, "centre_eV": null, "lower_mark_eV": null, "upper_mark_eV": -1.6}, "Se 4p": {"electrons_per_atom": 4.8, "centre_eV": -1.19, "lower_mark_eV": -2.1, "upper_mark_eV": -0.2}}, "shares_within_0.3_eV_of_the_valence_band_top_percent": {"Se 4p": 96, "the rest": 3}, "shares_within_0.3_eV_of_the_conduction_band_bottom_percent": {"Nb 4d": 60, "Se 4p": 27, "the rest": 13}, "shares_of_the_highest_filled_state_percent": {"Se 4p": 98, "Nb 4d": 1, "the rest": 2}, "shares_of_the_lowest_empty_state_percent": {"Nb 4d": 62, "Se 4p": 21, "the rest": 17}}, "ground_state": {"method": "r²SCAN+rVV10", "program": "our DFT code", "energy_above_hull_meV_per_atom": 0, "magnetic_order": "none"}, "notes_on_the_results": {"notes": ["Part of Nb 4d lies far down, among the s bands, which pull its lower mark down to −6.5 eV, and can pull its centre too, which comes out at −1.86 eV, so neither is given as a value.", "The highest energy at which Cs 5p holds most of the states is −7.37 eV, and the next band begins 4.95 eV above that.", "The remaining notes are on the crystal's structure and ground state.", "Learned potentials relaxed some other structures of this formula and put them higher, and DFT didn't calculate them, so one may still be lower."]}, "run_times": {"this_property": ["Our DFT code, r²SCAN+rVV10 single point with density of states (32 atoms, 3×3×3 k-mesh, 180-point k-mesh for the density of states): 3.5 min on 16 vCPUs (AMD EPYC)."]}}